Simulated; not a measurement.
{"formula": "Ag3PSe4", "space_group": "Pmn2_1", "property": "core-level binding energy in X-ray photoemission", "of": {"line": "Ag 3d5/2"}, "method": {"name": "HSE06 without the valence electrons' spin–orbit coupling, with a core electron taken out of one atom in a supercell of 32 atoms, and the valence electrons relaxed (ΔSCF)", "program": "dft", "known_error": "In our tests without moments, this calculation in HSE06 put 15 measured lines of elements past Ti too low by 0.4 to 2.8 eV, so only differences between one element's crystals should be set against measurements."}, "notes": ["The hole leaves the supercell charged. The DFT code adds 0.28 eV for its periodic images, with the electrons' permittivity of 8.0 to 8.3 that it gives in r²SCAN.", "Counted from the valence band's top, an energy tells as much of that top as of the atom's charge, and a spectrum that is counted from the Fermi level would lie higher.", "The sites of Ag are numbered as the structure lists them, and a value without a site is the mean over its atoms.", "The energies are the calculation's own, with no measured line to set their scale. In the supercell, the DFT code's search for a lower state of the electrons was off. Satellites, vibrations and surfaces are left out.", "The remaining notes are on the crystal's structure and ground state.", "r²SCAN puts Cu's and Ag's filled d levels too high, so such a compound's gap is typically 0.6 to 1.1 eV too narrow, and can close."], "caution": "The crystal's structure or ground state is in some doubt; see the notes after the results.", "values": {"binding_energy_from_the_valence_band_top_eV": 365.44, "binding_energy_from_the_valence_band_top_by_site_eV": {"Ag1": 365.48, "Ag2": 365.42}, "counted_from": "the valence band's top"}, "structure": {"cell": {"a": 7.959, "b": 7.343, "c": 6.674}, "sites": [["Ag", "2a", 0, 0.1622, 0], ["Ag", "4b", 0.2045, 0.2793, 0.3778], ["P", "2a", 0, 0.7984, 0.4077], ["Se", "2a", 0, 0.0645, 0.5694], ["Se", "2a", 0, 0.8105, 0.0744], ["Se", "4b", 0.2252, 0.6372, 0.5032]], "relaxed_in": "r²SCAN", "starting_structure": "a calculated one from the Materials Project"}, "ground_state": {"method": "r²SCAN", "program": "dft", "energy_above_hull_meV_per_atom": 2, "magnetic_order": "none"}, "notes_on_the_results": {"notes": ["The same calculation in plain r²SCAN gives a mean of 368.03 eV. Part of that difference is the core's own, and alike in all of the element's crystals.", "The remaining notes are on the crystal's structure and ground state.", "The crystal's relaxation moved far from the starting structure."]}, "run_times": {"this_property": ["HSE06 single point (16 atoms, 32 k-points): 1.8 min on 16 vCPUs (AMD EPYC).", "r²SCAN DFPT permittivity and Born charges with their ground state (16 atoms, 96 k-points, further k-points of its own for the field's response): 77 s on 16 vCPUs (AMD EPYC).", "pydefect, image-charge correction: 1 s on 4 vCPUs (Intel Xeon).", "HSE06 ΔSCF core-level binding energy from a ground state and a spin-polarised core-hole run, 2 runs (32 atoms, 16 k-points): 26 to 36 min each on 32 vCPUs (AMD EPYC).", "r²SCAN single point (16 atoms, 32 k-points): 10 s on 4 vCPUs (AMD EPYC).", "r²SCAN ΔSCF core-level binding energy from a ground state and a spin-polarised core-hole run, 2 runs (32 atoms, 16 k-points): 73 s each on 16 vCPUs (AMD EPYC).", "Together these used 35 vCPU-hours."]}}